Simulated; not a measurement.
{"formula": "Rb3LiCu2Br8", "space_group": "P-3m1", "property": "relaxed structure and formation energy", "method": {"name": "r²SCAN+rVV10", "program": "dft"}, "notes": ["A learned potential took the relaxation's first steps, and DFT finished it. No distortion of lower symmetry was looked for, except any that an order of spins or orbitals brings, so the crystal may be unstable against one.", "The hull is built from a list of measured and predicted phases of these elements, in the same method. Most of those were relaxed by a learned potential and then loosely by DFT, which in a few left the potential's cell as it was.", "In our tests the cohesive energies of 22 transition metals missed by 0.4 eV per atom on average, and a compound carries its elements' errors in proportion.", "The states at the Fermi level are averaged over about 0.1 eV.", "A label such as Rb1 counts that element's sites, in the structure's order.", "The formation energy is relative to bcc Rb, bcc Li, fcc Cu and solid Br₂.", "Our list of phases has no other structure of this formula, so none was compared.", "Without a U, r²SCAN+rVV10 can turn an insulating oxide or halide with moments into a metal.", "r²SCAN+rVV10 can give a metal moments that are too large, or that the real one lacks, and can choose the wrong order."], "caution": "Some of these results are doubtful; see the notes after them.", "structure": {"cell": {"a": 7.231, "c": 9.533}, "sites": [["Rb", "1a", 0, 0, 0], ["Rb", "2d", "1/3", "2/3", 0.3829], ["Li", "1b", 0, 0, 0.5], ["Cu", "2d", "1/3", "2/3", 0.7961], ["Br", "2d", "1/3", "2/3", 0.0386], ["Br", "6i", 0.1628, 0.8372, 0.6832]], "relaxed_in": "r²SCAN+rVV10", "before_relaxation": {"source": "a calculated one from the Alexandria database", "space_group": "P-3m1", "cell": {"a": 7.454, "c": 9.803}, "sites": [["Rb", "1a", 0, 0, 0], ["Rb", "2d", "1/3", "2/3", 0.3721], ["Li", "1b", 0, 0, 0.5], ["Cu", "2d", "1/3", "2/3", 0.7853], ["Br", "2d", "1/3", "2/3", 0.024], ["Br", "6i", 0.1632, 0.8368, 0.6795]]}}, "values": {"formation_energy_eV_per_atom": -1.233, "energy_above_hull_meV_per_atom": 65, "cohesive_energy_eV_per_atom": 2.96, "band_gap_eV": 0.0, "states_at_fermi_level_per_eV_per_atom": 0.43, "unenhanced_sommerfeld_coefficient_mJ_per_K2_per_mol_of_atoms": 1.02, "density_g_per_cm3": 3.96, "volume_Å3_per_atom": 30.84, "magnetic_order": "ferromagnetic", "kind_of_order_is_decided_in_this_method": false, "net_moment_μB_per_formula_unit": 2.0, "dimensions_of_bonding": 3, "is_polar": false, "nearest_neighbours_Å": {"Cu–Br": 2.31, "Li–Br": 2.68, "Rb–Br": 3.28}, "neighbours": {"Rb1": "12 Br (6 at 3.64 and 6 at 4.19 Å) [distorted RbBr₁₂ icosahedron]", "Rb2": "10 Br (1 at 3.28, 3 at 3.57 and 6 at 3.67 Å)", "Li": "6 Br at 2.68 Å [LiBr₆ octahedron, angles 82 to 98°]", "Cu": "4 Br (1 at 2.31 and 3 at 2.39 Å) [CuBr₄ tetrahedron, angles 101 to 117°]", "Br1": "1 Cu at 2.31 Å and 4 Rb (1 at 3.28 and 3 at 4.19 Å)", "Br2": "1 Cu at 2.39 Å, 1 Li at 2.68 Å and 4 Rb (1 at 3.57, 1 at 3.64 and 2 at 3.67 Å)"}, "shortest_distances_of_other_pairs_Å": {"Rb–Cu": 3.94}, "lowest_mixture_of_other_formulas": [{"formula": "RbCuBr3", "space_group": "I4/mcm", "share_of_atoms": 0.714, "formation_energy_eV_per_atom": -1.071, "structure_is_from": "OQMD"}, {"formula": "Rb2LiBr3", "space_group": "Pnma", "share_of_atoms": 0.214, "formation_energy_eV_per_atom": -1.908, "structure_is_from": "Alexandria"}, {"formula": "LiBr", "space_group": "Fm-3m", "share_of_atoms": 0.071, "formation_energy_eV_per_atom": -1.736, "structure_is_from": "the Materials Project"}], "energy_above_that_mixture_meV_per_atom": 65}, "notes_on_the_results": {"notes": ["Through its 6 Br, Li shares corners with 6 Cu. Through its 4 Br, Cu shares corners with 3 Li. That count leaves out Rb.", "The magnetic order is undecided, since the lowest states are too close to rank with confidence.", "Its Fermi level lies about 0.2 eV below a gap of about 3.8 eV, with 2 holes between them for every 14 atoms."], "on_the_method": {"known_error": "On compounds with a large volume per atom in our tests, it missed measured formation enthalpies by 0.06 eV per atom and volumes by 1.7% on average. Its competing phases and elements may have used any of our builds. Put on one zero, their energies agreed within 0.13 meV per atom in nine of ten, but about one magnetic run in fifty ended in another state."}}, "run_times": {"relaxation_and_ground_state": ["The learned potential PET-MAD, first guess at the structure, which DFT may not use (14 atoms): 13 s on 4 vCPUs (AMD EPYC).", "r²SCAN+rVV10 single point, 5 runs (14 atoms): from 9 s (18 k-points, spin-polarised) to 28 s (48 k-points, spin-polarised, light settings) on 4 vCPUs, summing to 97 s.", "r²SCAN+rVV10 single point, 12 runs (spin-polarised): from 7 s (14 atoms, 36 k-points, light settings) to 74 s (56 atoms, 16 k-points, light settings) on 16 vCPUs, summing to 4.3 min.", "r²SCAN+rVV10 relaxation (14 atoms, 100 k-points, spin-polarised, 5 steps): 20 s on 16 vCPUs (Intel Xeon).", "r²SCAN+rVV10 single point with band energies, 2 runs (14 atoms, 288 k-points, spin-polarised): 18 s (bands at 3 k-points) and 26 s (bands at 74 k-points) on 16 vCPUs (Intel Xeon).", "Together these used 93 vCPU-minutes."]}}